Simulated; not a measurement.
{"formula": "K2As2Se3S", "space_group": "P1", "property": "refractive index and optical absorption", "method": {"name": "r²SCAN+rVV10 by independent particles, moved to HSE06's gap, without excitons, local fields, phonons or spin–orbit coupling", "program": "dft", "known_error": "In our tests on 54 crystals with direct gaps over 1.2 eV, it missed the refractive index measured below the gap by 3% on average, while Abbe numbers were about a quarter too high, and absorption near the edge was often only half the measured."}, "notes": ["Local fields, which are strong in a molecule or a molecular ion, would lower the index most along its bonds, and can halve the birefringence.", "The onsets share the error of HSE06's gap. In our tests on 150 semiconductors to which it gave 1 to 4 eV, HSE06 missed the measured gap by 0.3 eV on average, and was up to about 1 eV too narrow in ionic ones.", "Coordinates of k are in the reciprocal axes of the conventional cell.", "The remaining notes are on the crystal's structure and ground state.", "The gap in r²SCAN+rVV10 is typically 20 to 30% too narrow, by our tests."], "caution": "The crystal's structure or ground state is in some doubt; see the notes after the results.", "values": {"refractive_index_at_long_wavelengths": 2.53, "electronic_permittivity": 6.4, "refractive_index_at_589_nm": 2.93, "refractive_index_at_589_nm_by_polarisation": {"at 31° from b": 2.23, "at 34° from a": 2.7, "at 13° from c": 3.67}, "birefringence_at_long_wavelengths": 0.887, "birefringence_at_589_nm": 1.443, "abbe_number": null, "onset_of_direct_absorption_at_1_per_μm_eV": 2.36, "onset_above_band_gap_eV": 0.25, "onset_of_direct_absorption_at_10_per_μm_eV": 2.72, "direct_absorption_at_589_nm_per_μm": 0, "efficiency_of_an_ideal_solar_cell_0.5_μm_thick_by_direct_absorption_percent": 13.1}, "structure": {"cell": {"a": 6.261, "b": 6.508, "c": 6.777, "alpha": 114.98, "beta": 101.86, "gamma": 97.65}, "sites": [["K", "1a", 0, 0, 0], ["K", "1a", 0.3648, 0.7229, 0.4339], ["As", "1a", 0.6141, 0.4465, -0.039], ["As", "1a", 0.7888, 0.3263, 0.4605], ["Se", "1a", 0.4254, 0.2761, 0.5396], ["Se", "1a", 0.5134, 0.1013, -0.0042], ["Se", "1a", 0.9811, 0.4596, 0.9047], ["S", "1a", 0.8615, 0.6683, 0.4709]], "relaxed_in": "r²SCAN+rVV10", "starting_structure": "a calculated one from the Open Quantum Materials Database"}, "ground_state": {"method": "r²SCAN+rVV10", "program": "dft", "energy_above_hull_meV_per_atom": 27, "magnetic_order": "none"}, "notes_on_the_results": {"notes": ["Every transition is moved up by 0.53 eV, which makes the least direct gap 2.36 eV, as in HSE06. The band gap in HSE06 is 2.11 eV, and without phonons nothing is absorbed between the two.", "The transition across r²SCAN+rVV10's least direct gap, at a point near k = (−0.53, 0.41, 0.26), is weak: its Kane energy 2|p|²/m is 0.62 eV, as a mean over polarisations. The first transition at that point whose mean Kane energy is 1 eV or more lies 0.89 eV higher.", "Some polarisation reaches 1 per μm at 2.36 eV, and at 2.67 eV all of them do, a spread of 0.31 eV. The first polarisation lies at 26° from c and the last nearly perpendicular to the ac plane, 83° apart.", "Up to 9 eV, the mean ε₂, smoothed by 0.1 eV, has peaks of 11 at 3.1 eV and 5.3 at 7.5 eV.", "The mean index rises by 0.5273 from 656 to 486 nm, for an Abbe number of 3.7, which doesn't count, since the crystal absorbs at or near those wavelengths.", "Sunlight (AM1.5G) offers 12.2 mA/cm² above the band gap of 2.11 eV, of which a film 500 nm thick on a mirror, with no reflection at its front, absorbs 7.9 by direct transitions. With only the radiative loss of a perfect absorber with that gap, a film's efficiency would be 13.1%.", "The remaining notes are on the crystal's structure and ground state.", "The crystal's relaxation moved far from the starting structure."]}, "run_times": {"this_property": ["HSE06 single point with band energies (8 atoms, 48 k-points, bands at 8 k-points): 59 s on 16 vCPUs (Intel Xeon).", "r²SCAN+rVV10 single point with independent-particle optics (8 atoms, 80 k-points, 94 bands, k·p interpolation between the k-points): 2.2 min on 4 vCPUs (Intel Xeon).", "r²SCAN+rVV10 single point with independent-particle optics (8 atoms, 80 k-points, 1 k-point for the optics, 16 empty bands): 91 s on 4 vCPUs (Intel Xeon).", "Together these used 31 vCPU-minutes."]}}